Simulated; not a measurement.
{"formula": "TmCuW2O8", "space_group": "P2/c", "property": "lattice thermal conductivity", "of": {"temperature_K": 600}, "method": {"name": "the phonons' Boltzmann equation with three-phonon, four-phonon and isotope scattering, and wave-like tunnelling between branches, on forces from r²SCAN", "program": "Our DFT code, phono3py 4.13 and FourPhonon 1.3, with our own scripts for the force constants", "known_error": "In our tests near 300 K, some in PBEsol, crystals that were too anharmonic for this method or had imaginary modes came out at 0.3 to 4 times the measured value."}, "notes": ["An element's sites are numbered in the order in which the structure lists them.", "Wavevectors q are in the reciprocal axes of the conventional cell.", "Our tests of these vibrations against measurement had no crystal with a partly filled 4f shell in the core.", "The values leave out spin–orbit coupling.", "The remaining notes are on the crystal's structure and ground state.", "Tm is calculated as trivalent, with its 4f electrons held in the core, so their moment and levels are left out. Its PAW file is pslibrary's, regenerated with an added f projector that was set by agreement with VASP.", "r²SCAN binds monovalent Cu in oxides too weakly against divalent Cu and the metal, by about 0.1 eV for each Cu atom in our test against measurement. So it makes Cu₂O unstable against CuO and Cu, though the real one is stable. Tm's empty 4f level may really lie below the conduction band, and narrow the gap.", "r²SCAN puts Cu's and Ag's filled d levels too high, so such a compound's gap is typically 0.8 to 1.5 eV too narrow, and can close.", "The ground state's values with spin–orbit coupling are our DFT code's without it, plus the changes that VASP finds in r²SCAN, since our DFT code can't add it with our PAW files that hold 4f electrons in the core."], "caution": "Some of these results are doubtful; see the notes after them.", "structure": {"cell": {"a": 4.978, "b": 5.845, "c": 10.814, "beta": 114.51}, "sites": [["Tm", "2e", 0, 0.1844, 0.25], ["Cu", "2f", 0.5, 0.7898, 0.25], ["W", "4g", 0.2355, 0.3219, 0.9853], ["O", "4g", 0.1541, 0.4113, 0.6136], ["O", "4g", 0.2157, 0.1323, 0.1116], ["O", "4g", 0.2708, 0.1294, 0.8633], ["O", "4g", 0.3446, 0.3878, 0.4043]], "relaxed_in": "r²SCAN", "starting_structure": "a measured one from the Crystallography Open Database"}, "values": {"conductivity_W_per_m_K": null}, "ground_state": {"method": "r²SCAN", "program": "our DFT code", "energy_above_hull_meV_per_atom": 9, "magnetic_order_without_4f_moments": "none"}, "notes_on_the_results": {"notes": ["The conductivity isn't settled, since at 600 K the calculated widths of its phonons are on average 9.0% of their frequencies, and we trust this perturbation theory only up to 8%. The fitted force constants give no imaginary phonon.", "The solution itself came to 1.21 W/(m K), as a mean over directions. That and the figures below may be far off, and count as no values. In our tests, crystals that were too anharmonic mostly came out at 0.4 to 0.9 times their measured conductivities, but CuI at 4 times. The force constants were fitted to the forces in 70 randomly displaced supercells, with Born charges found by perturbation theory in our DFT code with r²SCAN.", "By direction, the solution came to 1.59 W/(m K) along a, 0.87 along b and 1.28 along c, and its principal values are 0.87, 1.16 and 1.60. The lowest lies along b.", "The heat capacity is 3.19 MJ/(m³ K). In displacements as large as classical thermal motion's, the cubic forces are 22% of the harmonic ones. The strongest bonds set that figure, which says little of a loosely held atom. Over all the modes, most of which carry little heat, the phonons' widths are on average 9.0% of their frequencies. Four-phonon collisions make 18% of the scattering of those that carry the heat.", "Half of the heat is carried by phonons below 56 cm⁻¹, and nine tenths below 579, in a spectrum that reaches 884. Half is carried by free paths of over 1.7 nm, in modes that hold 2.3% of the heat capacity. Half is carried by phonons that are faster than 1.9 km/s, and half by those that live longer than 1.1 ps. These medians follow whichever modes still carry the heat, so more scattering can raise them.", "By frequency, in steps of 100 cm⁻¹ from zero, the shares of the heat are 62, 12, 7, 5, 2, 3, 2 and 4%, with 3% above 800. By branch, counted from the lowest at each wavevector, the first 6 carry 12, 25, 10, 8, 2 and 2%, and the other 66 together 42%.", "These are the 8 modes with the largest shares of the heat on this mesh of 315 wavevectors, each with its number of equivalent wavevectors, its frequency, speed and lifetime, and their joint share: branch 2 at q = (1/9, 0, 0), ×2, 22 cm⁻¹, 2.7 km/s, 16 ps, 3.4%; branch 2 at q = (0, 1/7, 0), ×2, 22 cm⁻¹, 2.5 km/s, 16 ps, 3.2%; branch 2 at q = (1/9, 1/7, −1/5), ×4, 30 cm⁻¹, 2.5 km/s, 8.0 ps, 2.4%; branch 2 at q = (0, 1/7, 1/5), ×4, 27 cm⁻¹, 2.6 km/s, 7.0 ps, 2.3%; branch 3 at q = (0, 0, 1/5), ×2, 33 cm⁻¹, 4.2 km/s, 4.7 ps, 1.9%; branch 1 at q = (0, 1/7, 1/5), ×4, 18 cm⁻¹, 2.6 km/s, 5.2 ps, 1.8%; branch 1 at q = (1/9, 0, 0), ×2, 20 cm⁻¹, 2.4 km/s, 9.1 ps, 1.5%; branch 2 at q = (1/9, 0, −1/5), ×2, 18 cm⁻¹, 2.4 km/s, 8.1 ps, 1.3%. The modes nearest Γ also stand for the longer waves that the mesh misses, so their shares, and those of the lowest frequencies, depend on the mesh. The four-phonon rates are sampled at random, so the lifetime and share of a mode that is scattered mostly that way can be far off.", "It would be 13% higher without four-phonon scattering, the same with one isotope of each element, and the same by relaxation times, which treat every collision as resisting the flow. Tunnelling between modes gives 50% of it, or 0.61 W/(m K), which is left out of the shares of the heat above. Our own correction for the longest sound waves, which phono3py's mesh samples poorly, gives 6% of the conductivity. In grains of 100 nm, whose walls scatter every phonon, it is 1.17 W/(m K), or 97% as much. That includes 0.61 W/(m K) of tunnelling, which was calculated again with the walls' scattering added to the modes' widths. Of the heat in those grains, tunnelling aside, half is carried below 62 cm⁻¹ and nine tenths below 591, and the lowest three branches carry 43%. With tunnelling, the conductivity within such a grain is 1.53 W/(m K) along a, 0.83 along b and 1.25 along c. Tunnelling isn't calculated again for the mean values without four-phonon scattering and with one isotope of each element, but is held at 0.61 W/(m K).", "By the fitted force constants, the lowest optical mode at Γ is 34 cm⁻¹, with 50% of its kinetic energy on W, 30% on O (14% on O1 and 12% on O2) and 12% on Tm; and the lowest mode of the waves that double the cell, at q = (0, 1/2, 0), is 28 cm⁻¹, with 43% of its kinetic energy on W, 23% on Tm, 19% on Cu and 15% on O. Under 40 cm⁻¹ the fit can be off by tens of cm⁻¹, and can hide a weak instability. A mode can be low because its atoms are heavy, so these shares needn't show which atom is held most loosely.", "At 600 K its phonons are strongly damped. Heat then also shifts their frequencies, which is left out, and can change the value by a third or more. The 4f levels of Tm, which scatter phonons and hold heat in a real crystal, are left out.", "A separate calculation of its harmonic spectrum, by frozen waves, found no imaginary mode at its own wavevectors."]}, "run_times": {"this_property": ["Drawing of randomly displaced supercells: 2 s on 4 vCPUs (Intel Xeon).", "Our DFT code, r²SCAN single point, 74 runs: from 11 s (72 atoms, 8 k-points) to 91 s (120 atoms, 12 k-points) on 16 vCPUs, summing to 50 min.", "Our DFT code, r²SCAN DFPT permittivity and Born charges with their ground state (24 atoms, 80 k-points, 320-point k-mesh for the field's response in a reduced basis): 10 min on 16 vCPUs (Intel Xeon).", "phono3py and FourPhonon, phonon Boltzmann transport with three-phonon scattering and randomly sampled four-phonon processes, after a fit of force constants to given forces (24 atoms, 315 three-phonon q-points): 9.1 min on 16 vCPUs (AMD EPYC).", "Together these used 19 vCPU-hours."]}}